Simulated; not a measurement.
{"formula": "Nb2Mo4Zn3C3", "space_group": "C2/c", "property": "relaxed structure and formation energy", "method": {"name": "r²SCAN", "program": "dft", "known_error": "On alloys and other crystals with few anions or none in our tests, it missed measured formation enthalpies by 0.05 eV per atom and volumes by 1.5% on average. Its competing phases and elements may have used any of our builds. Put on one zero, their energies agreed within 0.13 meV per atom in nine of ten, but about one magnetic run in fifty ended in another state."}, "notes": ["DFT took every step of the relaxation. No distortion of lower symmetry was looked for, except any that an order of spins or orbitals brings, so the crystal may be unstable against one.", "The hull is built from a list of measured and predicted phases of these elements, in the same method. Most of those were relaxed by a learned potential and then loosely by DFT, which in a few left the potential's cell as it was.", "In our tests the cohesive energies of 22 transition metals missed by 0.4 eV per atom on average, and a compound carries its elements' errors in proportion.", "The states at the Fermi level are averaged over about 0.1 eV.", "A label such as Mo1 counts that element's sites, in the structure's order.", "Our list of phases has no other structure of this formula, so none was compared."], "caution": "Some of these results are doubtful; see the notes after them.", "structure": {"cell": {"a": 9.137, "b": 5.28, "c": 13.813, "beta": 102.97}, "sites": [["Nb", "8f", 0.0504, 0.0845, 0.8989], ["Mo", "8f", 0.1107, 0.4174, 0.0818], ["Mo", "8f", 0.2221, 0.4156, 0.4184], ["Zn", "4e", 0, 0.4352, 0.25], ["Zn", "8f", 0.239, 0.1549, 0.2491], ["C", "4c", 0.25, 0.25, 0], ["C", "8f", 0.0799, 0.2405, 0.5]], "relaxed_in": "r²SCAN", "before_relaxation": {"source": "a calculated one from the Open Quantum Materials Database", "space_group": "C2/c", "cell": {"a": 9.211, "b": 5.32, "c": 13.898, "beta": 102.99}, "sites": [["Nb", "8f", 0.0508, 0.0845, 0.9007], ["Mo", "8f", 0.1109, 0.4174, 0.0817], ["Mo", "8f", 0.2219, 0.4156, 0.4184], ["Zn", "4e", 0, 0.4306, 0.25], ["Zn", "8f", 0.2405, 0.1555, 0.2491], ["C", "4c", 0.25, 0.25, 0], ["C", "8f", 0.0803, 0.2413, 0.5]]}}, "values": {"formation_energy_eV_per_atom": -0.188, "energy_above_hull_meV_per_atom": 95, "cohesive_energy_eV_per_atom": 5.41, "band_gap_eV": 0.0, "states_at_fermi_level_per_eV_per_atom": 0.46, "unenhanced_sommerfeld_coefficient_mJ_per_K2_per_mol_of_atoms": 1.09, "density_g_per_cm3": 8.2, "volume_Å3_per_atom": 13.53, "magnetic_order": "none", "dimensions_of_bonding": 3, "is_polar": false, "nearest_neighbours_Å": {"Mo–C": 2.07, "Nb–C": 2.19, "Zn–Zn": 2.64}, "neighbours": {"Nb": "3 C (2 at 2.19 and 1 at 2.21 Å), 8 Mo at 3.02 to 3.07 Å, 6 Zn at 3.22 to 3.41 Å and 1 Nb at 3.25 Å", "Mo1 and Mo2": "3 C at 2.07 to 2.12 Å, 3 Zn at 2.72 to 2.75 Å, 5 Mo at 2.81 to 3.06 Å and 4 Nb at 3.02 to 3.07 Å", "Zn1 and Zn2": "4 Zn at 2.64 to 2.65 Å, 4 Mo at 2.72 to 2.75 Å and 4 Nb at 3.22 to 3.41 Å", "C1 and C2": "4 Mo at 2.07 to 2.12 Å and 2 Nb at 2.19 to 2.21 Å [CMo₄Nb₂ octahedron, angles 84 to 96°]"}, "lowest_mixture_of_other_formulas": [{"formula": "Mo2C", "space_group": "Pbcn", "share_of_atoms": 0.333, "formation_energy_eV_per_atom": -0.132, "structure_is_from": "the Materials Project"}, {"formula": "MoZn3", "space_group": "Pm-3m", "share_of_atoms": 0.333, "formation_energy_eV_per_atom": -0.078, "structure_is_from": "OQMD"}, {"formula": "Nb6C5", "space_group": "C2/m", "share_of_atoms": 0.306, "formation_energy_eV_per_atom": -0.699, "structure_is_from": "the Materials Project"}, {"formula": "Mo", "share_of_atoms": 0.028}], "energy_above_that_mixture_meV_per_atom": 95}, "notes_on_the_results": {"notes": ["Through its 3 C, Nb shares edges with 1 Nb and 2 Mo, and corners with 1 Nb (Nb–C–Nb 180°) and 8 Mo. Through its 3 C, each Mo shares edges with 1 Nb and 2 Mo, and corners with 4 Nb and 5 Mo (Mo–C–Mo 93 to 180°). That count leaves out Zn.", "Started from a learned potential's guess instead, DFT ends with 6 of the 24 atoms over 0.15 Å from the places that are given, by up to 0.40 Å for Zn. That is 37 meV lower for all 24 atoms together.", "The formation energy is relative to bcc Nb, bcc Mo, hcp Zn and graphite.", "No lower state came from starting with parallel or opposed spins."]}, "run_times": {"relaxation_and_ground_state": ["The learned potential PET-MAD, first guess at the structure, which DFT may not use (24 atoms): 24 s on 4 vCPUs (AMD EPYC).", "r²SCAN single point, 23 runs: from 5 s (24 atoms, 96 k-points, light settings) to 30 s (48 atoms, 48 k-points, spin-polarised, light settings) on 16 vCPUs (AMD EPYC), summing to 5.2 min.", "r²SCAN relaxation, 3 runs (24 atoms): from 7 s (50 k-points, 5 steps) to 29 s (144 k-points, 11 steps) on 16 vCPUs (AMD EPYC), summing to 48 s.", "r²SCAN single point with band energies (24 atoms, 160 k-points, bands at 215 k-points): 24 s on 16 vCPUs (AMD EPYC).", "Together these used 1.7 vCPU-hours."]}}